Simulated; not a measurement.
{"formula": "AuSc4SeS2", "space_group": "P2/m", "property": "orbital make-up of the electronic states", "method": {"name": "r²SCAN, with Löwdin's projections of the states", "program": "our DFT code", "known_error": "In our tests on 61 crystals, our DFT code and VASP agreed within 0.05 eV on a centre and 1 point on a share nine times in ten, but another choice of orbitals often changes a share by 10 to 60% of itself, and typically moves a centre by 0.1 eV, or by 0.3 for an early metal's d and 0.7 for a metal's p."}, "notes": ["Our DFT code projects the states on free atoms' orbitals, made orthogonal by Löwdin's method, and our own script averages over energy, so counts and shares are approximate.", "A shell's centre is the mean energy of the middle 80% of its filled states, over all its element's atoms, and its marks are the means around their 10% and 90% points. Its count includes its share of the bonds, so a formally empty shell has one too.", "Energies are from the Fermi level, and states are counted down to −12 eV, or −17 for Sc 3d, Se 4p and S 3p. A shell may have gaps between its marks, so its centre is a mean and needn't be a level. Weight in a distant band can pull a mark far out, and the centre too.", "Densities of states are of both spins, and are converged to about 5%, except beside narrow peaks and in dips. Those at the Fermi level are averaged over about 0.1 eV, so beside a steep edge they take in its tail.", "The rest of the states lies in shells that aren't named, such as most elements' outer s, or in no orbital, as between the atoms. Most metals' empty p shells aren't projected on, so their neighbours' counts and shares take in part of that weight.", "The d shell of Sc is wide enough to take in part of the neighbours' states, so its weight in the filled states and at the Fermi level can be too high.", "These states are calculated without spin–orbit coupling, which would split Au 5d and Se 4p."], "values": {"filled_shells": {"Au 5d": {"electrons_per_atom": 9.6, "centre_eV": -5.4, "lower_mark_eV": -5.9, "upper_mark_eV": -4.5}, "Sc 3d": {"electrons_per_atom": 2.0, "centre_eV": -2.91, "lower_mark_eV": -8.0, "upper_mark_eV": -0.2}, "Se 4p": {"electrons_per_atom": 4.7, "centre_eV": -4.75, "lower_mark_eV": -6.4, "upper_mark_eV": -3.5}, "S 3p": {"electrons_per_atom": 4.8, "centre_eV": -5.42, "lower_mark_eV": -6.7, "upper_mark_eV": -4.3}}, "states_at_the_fermi_level_per_eV_per_atom": 0.59, "mean_states_per_eV_per_atom_in_ranges_from_the_fermi_level": {"−1.5 to 0 eV": 0.42, "−0.3 to 0 eV": 0.55, "0 to 0.3 eV": 0.53, "0 to 1.5 eV": 0.7}, "shares_at_the_fermi_level_percent": {"Sc 3d": 78, "S 3p": 3, "Se 4p": 2, "Au 5d": 1, "the rest": 16}, "states_at_the_fermi_level_per_eV_per_atom_of_its_element": {"Au 5d": 0.062, "Sc 3d": 0.93, "Se 4p": 0.079, "S 3p": 0.069}}, "structure": {"cell": {"a": 6.544, "b": 3.705, "c": 6.704, "beta": 108.24}, "sites": [["Au", "1a", 0, 0, 0], ["Sc", "2m", 0.242, 0, 0.7331], ["Sc", "2n", 0.2546, 0.5, 0.2661], ["Se", "1e", 0.5, 0.5, 0], ["S", "1f", 0, 0.5, 0.5], ["S", "1g", 0.5, 0, 0.5]], "relaxed_in": "r²SCAN", "starting_structure": "a calculated one from the Alexandria database"}, "ground_state": {"method": "r²SCAN", "program": "our DFT code", "energy_above_hull_meV_per_atom": 83, "magnetic_order": "none"}, "notes_on_the_results": {"notes": ["Within 1.5 eV of the Fermi level the density of states, per eV and atom and averaged over about 0.1 eV, is highest (1.13) at the upper end of that range. Within 1.5 eV of the Fermi level it is lowest (0.007) at the lower end of that range."]}, "run_times": {"this_property": ["Our DFT code, r²SCAN single point with density of states (8 atoms, 360 k-points, 2,178-point k-mesh for the density of states): 45 s on 16 vCPUs (Intel Xeon)."]}}